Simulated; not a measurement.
{"film": "amorphous In–Zn oxide (In:Zn = 1:1)", "defect": "one added H", "method": "Plane-wave PAW DFT in VASP 6.6.1, with the potentials In_d, Ga_d_GW, Zn, O and H, at 450 eV, in a periodic amorphous cell of about 72 metal atoms, made self-consistent at the one k-point (¼, ¼, ¼). Each run begins with a rough one in PBEsol, which in a charged cell gives a BRMIX warning, as it starts from neutral atoms. Every run is a single point at a structure that r²SCAN relaxed in our DFT code, in a cell that a learned potential had quenched. A defect's structure is a minimum from a search about one site. It needn't be the lowest there, nor its charge the stable one. The cell has one defect for about 100 O, and a uniform background cancels any charge. Its O are matched to the perfect film's by the least movement, which also names any vacant site, and a distance from the defect is from the nearest of that site and its H. r²SCAN and LAK are meta-GGAs, and HSE06 is a screened hybrid. A quadrupole coupling, as NMR sees it, is C_Q = eQV_zz/h, where V_zz is the largest principal value in size of the electric field gradient at the nucleus, with the atoms at rest and no spin. η is that tensor's asymmetry, from 0 to 1, and near 1 the sign of C_Q means little. Q is 2.85783 for ²H, −25.58 for ¹⁷O, 772 for ¹¹⁵In, 107 for ⁷¹Ga and 122 for ⁶⁷Zn, in mb (Pyykkö, Mol. Phys. 116, 1328, 2018), the last good to 8%. The cores are frozen, so their polarisation is left out. The atoms described are any H, any hydroxyl's O, the nearest metal to any H on metal and, where electrons are trapped, the nearby metal or pair of metals whose spheres gain most s electrons in r²SCAN. Beside an H, those must also match the metals that hold the electrons in our DFT code. If that leaves no O or no metal, the most changed one is added, which is that within 4 Å whose 1s level the defect moves most, up or down. In, Ga and Zn count as bonded to O within 2.65, 2.35 and 2.5 Å, and to H within 2.45, 2.2 and 2.25, and H to O within 1.3.", "film's_making": "The film is modelled by 7 cubic, periodic and stoichiometric cells of 162 atoms, with no surface and no hydrogen of their own. A learned potential cooled each from a melt, at 10 K/ps from 1,900 to 700 K, at no pressure. 5 more of this film's cells were dropped for beginning to crystallise. r²SCAN relaxed the cells to zero pressure, though a cube keeps a shear stress of about 1 GPa, and aged them: it put a vacancy (neutral, and +2) or a proton at each O, or a hydride beside each metal atom, relaxed, undid that and relaxed again, and kept any form that was over 0.04 eV lower with no O–O or metal–metal bond. A wider search can still find lower ones. A sputtered or ALD film isn't made so, and its structure may differ.", "known_errors": "Against PySCF's r²SCAN with all electrons in 11 small molecules, the gradients at In, Ga and Zn were on average 10 to 12% too small with the usual potentials, and 2 to 4% with semicore ones, which free the next s and p shells. With either they were about 4% too small at O, and 3% too large at H. In four cells of amorphous InGaZnO₄, semicore potentials raised In's by 10%, Ga's by 9% and Zn's by 4%. No value here is corrected for that. In five defects' cells with the usual potentials, a cutoff of 600 eV or four k-points moved an element's in r²SCAN by under 1% on average. No larger cell was tried, and no second code has repeated a film.", "lab_check": "Against seven measured couplings of Zn, Ga and O in crystalline oxides and hydroxides, r²SCAN's median miss was 20%, which misses our bar of 15%, LAK's 20% and HSE06's 18%. r²SCAN's were 20 to 26% too small at three Ga, 43% at the one Zn, and up to 17% too large at three O. With semicore potentials, which we tried afterwards, its median miss was 18%. We found none at In or H, or in a film.", "series": "Quadrupole couplings: added H atoms in amorphous In–Zn oxide (In:Zn = 1:1)", "cell": {"name": "cell 3, site 153", "atoms_with_no_defect": "In36 Zn36 O90", "side_Å": 12.68, "film's_density_g/cm³": 6.32}, "charge": "−1", "hydrogen_is": "a hydroxyl", "atoms_within_4_Å_of_the_defect_or_described_below,_by_their_numbers_in_this_cell,_xyz_in_Å": "H 162: 0.00 0.00 0.00; O 81: -0.81 0.06 0.55; O 153: 1.48 -1.40 0.16; In 12: -0.10 -1.98 1.66; In 34: -0.93 2.11 1.21; O 159: -1.12 -1.32 -2.02; O 140: 1.31 1.60 1.71; Zn 63: 0.06 1.56 -2.22; In 32: -2.55 -0.81 -0.54; Zn 68: 2.52 0.21 1.05; O 122: 1.88 1.13 -1.84; In 8: 0.16 -2.73 -1.36; O 105: -0.85 2.81 -1.09; O 151: -1.91 -2.54 0.43; O 84: 0.82 -1.02 3.38; O 102: -3.24 0.84 -1.53; O 88: -3.08 -0.54 2.17; O 132: 0.13 0.54 -3.83; O 144: -1.08 1.66 3.33; O 110: 0.10 -3.93 0.37; In 2: -1.21 -3.38 3.82", "about_this_form": ["This form is a minimum in r²SCAN, but not in HSE06. Relaxing it in HSE06 in our DFT code led to another structure, with a move of 0.7 Å and a formation energy about 0.1 eV lower. All values here, HSE06's included, are at r²SCAN's structure.", "In r²SCAN this form's highest filled level lies over the conduction edge or within 0.3 eV of it, so in a larger cell the band may take its electrons.", "Its H is bonded as at charge +1, and metals nearby trap the two further electrons. Except in Ga-rich films with no In, such forms nearly always lie over their site's form at +1 in HSE06, even with the Fermi level at the conduction edge.", "The film doesn't go back once this defect is undone, so its changes include a lasting rearrangement."], "nuclei": [{"nucleus": "²H of atom 162", "is": "a hydroxyl's H", "neighbours_(and_how_many_O_each_metal_has)": "nearest O at 0.976 and 2.04 Å; its O has In at 2.15 Å (6 O), In at 2.23 Å (5 O), In at 2.43 Å (5 O)", "C_Q_MHz": {"r²SCAN": 0.266, "LAK": 0.265, "HSE06": 0.268}, "η": {"r²SCAN": 0.04, "LAK": 0.04, "HSE06": 0.04}}, {"nucleus": "¹⁷O of atom 81", "is": "a hydroxyl's O", "neighbours_(and_how_many_O_each_metal_has)": "In at 2.15 Å (6 O), In at 2.23 Å (5 O), In at 2.43 Å (5 O); H at 0.976 Å", "from_the_defect_Å": 0.98, "in_the_perfect_film": "In at 2.11 Å (5 O), In at 2.15 Å (6 O), In at 2.18 Å (5 O), Zn at 2.27 Å (4 O)", "moved_from_there_Å": 0.37, "in_the_perfect_film_in_r²SCAN": {"C_Q_MHz": -2.78, "η": 0.5}, "C_Q_MHz": {"r²SCAN": -5.63, "LAK": -5.98, "HSE06": -5.61}, "η": {"r²SCAN": 0.52, "LAK": 0.45, "HSE06": 0.55}}, {"nucleus": "¹¹⁵In of atom 2", "is": "a metal with a share of the trapped electrons", "neighbours": "O at 2.13, 2.18, 2.18 and 2.45 Å; nearest metal In at 2.80 Å", "from_the_defect_Å": 5.24, "in_the_perfect_film": "O at 2.08, 2.10, 2.13, 2.22 and 2.33 Å; nearest metal In at 3.06 Å", "moved_from_there_Å": 0.17, "s_electrons_gained_in_r²SCAN": 0.16, "in_the_perfect_film_in_r²SCAN": {"C_Q_MHz": -285, "η": 0.97}, "C_Q_MHz": {"r²SCAN": -239, "LAK": -260, "HSE06": -261}, "η": {"r²SCAN": 0.36, "LAK": 0.32, "HSE06": 0.35}}, {"nucleus": "¹¹⁵In of atom 12", "is": "a metal with a share of the trapped electrons", "neighbours": "O at 2.18, 2.26, 2.26, 2.34 and 2.43 Å; nearest metal In at 2.80 Å", "from_the_defect_Å": 2.59, "in_the_perfect_film": "O at 2.07, 2.10, 2.12, 2.18 and 2.33 Å; nearest metal Zn at 3.03 Å", "moved_from_there_Å": 0.67, "s_electrons_gained_in_r²SCAN": 0.07, "in_the_perfect_film_in_r²SCAN": {"C_Q_MHz": 237, "η": 0.86}, "C_Q_MHz": {"r²SCAN": 284, "LAK": 290, "HSE06": 302}, "η": {"r²SCAN": 0.21, "LAK": 0.18, "HSE06": 0.2}}], "other_atoms_within_4_Å": {"columns": "the atom (and its neighbours), its distance from the defect in Å, C_Q in MHz in the perfect film in r²SCAN, the same here in r²SCAN, LAK and HSE06, and η here in r²SCAN", "rows": ["O 153 (In3Zn) 2.04 3.96 4.41 4.14 4.66 0.60", "In 34 (6 O) 2.60 -102 104 104 111 0.87", "O 159 (In2Zn) 2.66 5.27 4.60 4.21 4.92 0.91", "O 140 (In3Zn) 2.68 -1.83 -2.41 -2.32 -2.44 0.67", "Zn 63 (3 O, was 4 O) 2.72 20.8 49.9 50.7 50.8 0.34", "In 32 (5 O) 2.73 -118 374 371 392 0.61", "Zn 68 (4 O) 2.74 17.4 18.9 19.4 19.2 0.54", "O 122 (InZn2, was InZn3) 2.86 2.88 3.70 3.48 3.83 0.46", "In 8 (5 O) 3.05 -297 -302 -300 -319 0.47", "O 105 (In3Zn) 3.14 3.06 2.19 2.11 2.24 0.61", "O 151 (In4) 3.21 1.77 -1.78 -1.74 -1.85 0.61", "O 84 (In3Zn, was In2Zn) 3.62 3.65 2.56 2.40 2.82 0.91", "O 102 (In3Zn) 3.68 2.22 2.50 2.31 2.68 0.65", "O 88 (In3, was In4) 3.81 -1.95 2.30 2.11 2.40 0.66", "O 132 (InZn3) 3.87 -2.84 -2.12 -1.99 -2.26 0.61", "O 144 (In3Zn) 3.87 -1.92 1.46 1.36 1.58 0.81", "O 110 (In4) 3.95 2.37 3.33 3.29 3.51 0.51"]}, "run_times": ["r²SCAN ground state, with core levels and field gradients, in VASP, 2 runs (162 to 163 atoms): 647 to 690 s each on 16 vCPUs (AMD EPYC).", "LAK ground state, with core levels and field gradients, in VASP (163 atoms): 549 s on 16 vCPUs (AMD EPYC).", "HSE06 ground state, with core levels and field gradients, in VASP (163 atoms): 2,208 s on 16 vCPUs (Intel Xeon)."]}